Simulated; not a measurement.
{"formula": "WRu3", "space_group": "Pmmn", "property": "Mössbauer parameters", "of": {"nucleus": "99Ru"}, "method": {"name": "r²SCAN", "program": "dft", "known_error": "In our tests its isomer shifts missed 11 measured ones by 0.06 mm/s on average, of a range of 1.9."}, "notes": ["The parameters are for atoms at rest. Velocities are for the γ ray of 89.4 keV. The coupling is eQVzz, for the excited level's tabulated quadrupole moment Q of +231 mb (Stone, IAEA, INDC(NDS)-0833, 2021). A site's number counts its element's sites in the structure's order.", "The isomer shift is against Ru metal, from the density at the nucleus by a straight line that is fitted to the measured shifts of 11 sites. Four of those are complex ions, which we calculated in salts of our own choice. We haven't compared this nucleus's calculated couplings with measured ones.", "Spin–orbit coupling is left out, which can move the gradients at and beside W. In our tests it moved some heavy elements' by next to nothing, and Bi's in Bi₂Se₃ by over half.", "Where the asymmetry is near 1, the signs and Vzz's axis say little."], "caution": "Some of these results are doubtful; see the notes after them.", "structure": {"origin_choice": 2, "cell": {"a": 4.334, "b": 5.476, "c": 4.739}, "sites": [["W", "2a", 0.25, 0.25, 0.1626], ["Ru", "2b", 0.25, 0.75, 0.1683], ["Ru", "4e", 0.25, 0.0001, 0.6669]], "relaxed_in": "r²SCAN", "starting_structure": "a calculated one from the Alexandria database"}, "values": {"sites": {"Ru1": {"isomer_shift_mm_per_s": 0.04, "quadrupole_coupling_mm_per_s": -0.3, "Vzz_1e21_V_per_m2": -3.91, "asymmetry": 0.62, "Vzz_axis": "along a"}, "Ru2": {"isomer_shift_mm_per_s": 0.03, "quadrupole_coupling_mm_per_s": 0.21, "Vzz_1e21_V_per_m2": 2.67, "asymmetry": 0.98}}, "mean_isomer_shift_mm_per_s": 0.04}, "ground_state": {"method": "r²SCAN", "program": "dft", "energy_above_hull_meV_per_atom": 16, "magnetic_order": "none"}, "notes_on_the_results": {"notes": ["At Ru2 the asymmetry is so near 1 that the quadrupole coupling and Vzz have no sign.", "By Löwdin's projections, Ru1's d orbitals hold 7.23 electrons, and dxy + dx²−y² − (dxz + dyz)/2 − dz² is −0.02, with z along the axis of Vzz; Ru2's d orbitals hold 7.24 electrons, and dxy + dx²−y² − (dxz + dyz)/2 − dz² is +0.01, with z along the axis of Vzz. These counts move charge from anions to cations, so they compare only between sites with like neighbours, and to about 0.03 electron. A positive imbalance makes Vzz more positive, but uneven p orbitals, which aren't counted, often outweigh it.", "The remaining notes are on the crystal's structure and ground state.", "The crystal lies 16 meV per atom above another structure of this formula, one from the Materials Project in space group P6_3/mmc."]}, "run_times": {"this_property": ["r²SCAN single point with electric field gradients, 2 runs (8 atoms): 10 s (1,728 k-points) and 18 s (3,432 k-points) on 16 vCPUs (AMD EPYC).", "r²SCAN single point (8 atoms, 784 k-points): 18 s on 4 vCPUs (AMD EPYC).", "Together these used 8.7 vCPU-minutes."]}}